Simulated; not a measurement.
{"formula": "BaY2MnS5", "space_group": "I4/mcm", "property": "band gap and magnetic moments under pressure", "method": {"name": "r²SCAN, from cells of slightly less and more volume with the shape and atoms relaxed, at 0 K", "program": "dft", "known_error": "In our tests of r²SCAN on nine mostly stiff crystals without moments, the gap's dE/d ln V was on average 1.0 eV from the measured one and its dE/dP 7 meV per GPa, though a soft crystal's error per GPa can be many times that, and those tests say nothing of a magnet's slopes."}, "notes": ["The remaining notes are on the crystal's structure and ground state.", "r²SCAN can choose the wrong magnetic order, or give one to a crystal that really has none."], "caution": "Some of these results are doubtful; see the notes after them.", "structure": {"cell": {"a": 7.721, "c": 13.65}, "sites": [["Ba", "4a", 0, 0, 0.25], ["Y", "8h", 0.1621, 0.6621, 0], ["Mn", "4b", 0, 0.5, 0.25], ["S", "4c", 0, 0, 0], ["S", "16l", 0.1508, 0.6508, 0.3706]], "relaxed_in": "r²SCAN", "starting_structure": "a guess, made by putting other elements into another crystal's structure, and relaxing or resizing it with learned potentials"}, "values": {"gap_slope_with_pressure_meV_per_GPa": null, "gap_slope_with_log_volume_eV": null, "least_direct_gap_slope_with_log_volume_eV": 1.88, "log_moment_slope_with_log_volume": 0.1, "hydrostatic_bulk_modulus_GPa": 67.3}, "ground_state": {"method": "r²SCAN", "program": "dft", "energy_above_hull_meV_per_atom": 78, "band_gap_eV": 1.56, "magnetic_order": "antiferromagnetic"}, "notes_on_the_results": {"notes": ["With 2% less and more volume (steps of 0.02 in ln V), and the shape and atoms relaxed, in the same magnetic order, the pressure changes by +1.40 and −1.29 GPa, which is a bulk modulus of 67.3 GPa. Each 1% of volume changes a by 0.34% and c by 0.32%.", "The r²SCAN gap changes by −53 meV when squeezed and by +37 meV when stretched. Those make no single slope, as the top of the valence bands moves to another k-point when squeezed. The squeezed side alone gives a dE/d ln V of 2.63 eV and the stretched side 1.85, and neither counts as a result.", "The least direct gap changes by −38 meV when squeezed and by +37 meV when stretched, so its dE/d ln V is 1.88 eV and its dE/dP is −27.9 meV per GPa.", "The integral of the spin density's size, which is 0.55 μB per atom, changes by −0.20% when squeezed and by +0.18% when stretched, so d ln m/d ln V is 0.10.", "The remaining notes are on the crystal's structure and ground state.", "Without a U, the gap in r²SCAN of a compound with moments on an open d shell can be several times too narrow."]}, "run_times": {"this_property": ["r²SCAN relaxation in a fixed cell, 5 runs (18 atoms, 5×5×5 k-mesh, spin-polarised): from 27 s (1 step) to 68 s (4 steps) on 16 vCPUs, summing to 3.8 min.", "r²SCAN single point with band energies, 3 runs (18 atoms, 5×5×5 k-mesh, bands at 32 k-points, spin-polarised): 25 to 28 s each on 16 vCPUs, summing to 78 s.", "Together these used 82 vCPU-minutes."]}}